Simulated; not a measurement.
{"formula": "MnBPO", "space_group": "Pmc2_1", "property": "magnetic moments under pressure", "method": {"name": "r²SCAN, from cells of slightly less and more volume with the shape and atoms relaxed, at 0 K", "program": "dft", "known_error": "In our tests of r²SCAN on three strongly magnetic metals, the net moment's fall with pressure was within 12% of the measured one in two of them, but three times too small in YFe₂, and in 29 crystals whose d ln m/d ln V was 1 or more, another meta-GGA found no magnetic order in half, and typically differed by a factor of two in the rest."}, "notes": ["The remaining notes are on the crystal's structure and ground state.", "r²SCAN can give a metal moments that are too large, or that the real one lacks, and can choose the wrong order."], "caution": "Some of these results are doubtful; see the notes after them.", "values": {"log_moment_slope_with_log_volume": 0.29, "hydrostatic_bulk_modulus_GPa": 72.4}, "structure": {"cell": {"a": 3.309, "b": 6.489, "c": 4.649}, "sites": [["Mn", "2a", 0, 0.1471, 0], ["B", "2b", 0.5, 0.3999, 0.4023], ["P", "2a", 0, 0.2335, 0.5047], ["O", "2b", 0.5, 0.4098, 0.0722]], "relaxed_in": "r²SCAN", "starting_structure": "a calculated one from the Open Quantum Materials Database"}, "ground_state": {"method": "r²SCAN", "program": "dft", "energy_above_hull_meV_per_atom": 398, "magnetic_order": "antiferromagnetic"}, "notes_on_the_results": {"notes": ["With 2% less and more volume (steps of 0.02 in ln V), and the shape and atoms relaxed, in the same magnetic order, the pressure changes by +1.64 and −1.26 GPa, which is a bulk modulus of 72.4 GPa. Each 1% of volume changes a by 0.45%, b by 0.64% and c by −0.10%.", "The integral of the spin density's size, which is 1.12 μB per atom, changes by −0.65% when squeezed and by +0.53% when stretched, so d ln m/d ln V is 0.29.", "Its elastic constants didn't settle whether the structure is mechanically stable, and these results are for it with its symmetry kept.", "The remaining notes are on the crystal's structure and ground state.", "The ground state's bands, in r²SCAN, touch or overlap only slightly, and that functional can close a real gap."]}, "run_times": {"this_property": ["r²SCAN relaxation in a fixed cell, 8 runs (16 atoms, 480 k-points, spin-polarised): from 38 s (4 steps) to 71 s (6 steps) on 16 vCPUs (AMD EPYC), summing to 7.2 min."]}}